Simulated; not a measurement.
{"formula": "Y2CoNiGe4", "space_group": "Amm2", "property": "relaxed structure and formation energy", "method": {"name": "r²SCAN", "program": "dft", "known_error": "On alloys and other crystals with few anions or none in our tests, it missed measured formation enthalpies by 0.05 eV per atom and volumes by 1.5% on average. Its competing phases and elements may have used any of our builds. Put on one zero, their energies agreed within 0.13 meV per atom in nine of ten, but about one magnetic run in fifty ended in another state."}, "notes": ["A learned potential took the relaxation's first steps, and DFT finished it. No distortion of lower symmetry was looked for, except any that an order of spins or orbitals brings, so the crystal may be unstable against one.", "The hull is built from a list of measured and predicted phases of these elements, in the same method. Most of those were relaxed by a learned potential and then loosely by DFT, which in a few left the potential's cell as it was.", "In our tests the cohesive energies of 22 transition metals missed by 0.4 eV per atom on average, and a compound carries its elements' errors in proportion.", "The states at the Fermi level are averaged over about 0.1 eV.", "A label such as Y1 counts that element's sites, in the structure's order.", "Our list of phases has no other structure of this formula, so none was compared.", "r²SCAN puts the magnetic metals Cr, Fe and Co too low in energy beside many of their compounds, so one that has been made can seem unstable, most of all where that element is among its competing phases. In our tests, the formation energies of CoSb, Co₂P, Zr₂Co, HfCo₂, FeGe, FeSi and Cr₃Si lay about 0.1 to 0.2 eV per atom above measured ones, but those of Pt's alloys with Cr or Fe (CrPt₃, FePt, FePt₃ and Fe₃Pt) lay about as far below."], "values": {"formation_energy_eV_per_atom": -0.682, "energy_above_hull_meV_per_atom": 1, "cohesive_energy_eV_per_atom": 4.82, "band_gap_eV": 0.0, "states_at_fermi_level_per_eV_per_atom": 0.44, "unenhanced_sommerfeld_coefficient_mJ_per_K2_per_mol_of_atoms": 1.04, "density_g_per_cm3": 6.93, "volume_Å3_per_atom": 17.55, "magnetic_order": "none", "dimensions_of_bonding": 3, "is_polar": true, "nearest_neighbours_Å": {"Co–Ge": 2.25, "Ni–Ge": 2.27, "Y–Ge": 3.08}, "neighbours": {"Y1": "10 Ge (2 at 3.10, 6 at 3.13 and 2 at 3.27 Å) and 4 Ni at 3.14 Å", "Y2": "10 Ge at 3.08 to 3.21 Å and 4 Co at 3.16 Å", "Co": "5 Ge (1 at 2.25 and 4 at 2.34 Å) and 4 Y at 3.16 Å", "Ni": "5 Ge (1 at 2.27 and 4 at 2.38 Å) and 4 Y at 3.14 Å", "Ge1 and Ge4": "2 Co at 2.34 Å, 2 Ni at 2.38 Å, 4 Ge at 2.92 Å and 4 Y at 3.08 to 3.13 Å", "Ge2": "1 Co at 2.25 Å, 2 Ge at 2.51 Å and 6 Y (4 at 3.10 and 2 at 3.27 Å)", "Ge3": "1 Ni at 2.27 Å, 2 Ge at 2.51 Å and 6 Y (4 at 3.13 and 2 at 3.21 Å)"}, "shortest_distances_of_other_pairs_Å": {"Co–Ni": 3.7}, "lowest_mixture_of_other_formulas": [{"formula": "YNiGe2", "space_group": "Cmcm", "share_of_atoms": 0.5, "formation_energy_eV_per_atom": -0.745, "structure_is_from": "the Materials Project"}, {"formula": "Y3CoGe6", "space_group": "Cmcm", "share_of_atoms": 0.25, "formation_energy_eV_per_atom": -0.683, "structure_is_from": "our own calculations"}, {"formula": "YCo2Ge2", "space_group": "I4/mmm", "share_of_atoms": 0.25, "formation_energy_eV_per_atom": -0.557, "structure_is_from": "the Materials Project"}], "energy_above_that_mixture_meV_per_atom": 1}, "structure": {"cell": {"a": 4.147, "b": 4.121, "c": 16.431}, "sites": [["Y", "2a", 0, 0, 0], ["Y", "2b", 0.5, 0, 0.2178], ["Co", "2a", 0, 0, 0.7916], ["Ni", "2b", 0.5, 0, 0.43], ["Ge", "2a", 0, 0, 0.3594], ["Ge", "2a", 0, 0, 0.6545], ["Ge", "2b", 0.5, 0, 0.568], ["Ge", "2b", 0.5, 0, 0.8574]], "relaxed_in": "r²SCAN", "before_relaxation": {"source": "a calculated one from the Open Quantum Materials Database", "space_group": "Amm2", "cell": {"a": 4.183, "b": 4.1, "c": 16.591}, "sites": [["Y", "2a", 0, 0, 0], ["Y", "2b", 0.5, 0, 0.2162], ["Co", "2a", 0, 0, 0.7891], ["Ni", "2b", 0.5, 0, 0.43], ["Ge", "2a", 0, 0, 0.3588], ["Ge", "2a", 0, 0, 0.6522], ["Ge", "2b", 0.5, 0, 0.5674], ["Ge", "2b", 0.5, 0, 0.8559]]}}, "notes_on_the_results": {"notes": ["The formation energy is relative to hcp Y (ferromagnetic in r²SCAN, unlike the real metal; the moments lower that metal by about 40 meV per Y atom), ferromagnetic fcc Co (lower in r²SCAN than its usual form), ferromagnetic fcc Ni and diamond Ge.", "The relaxed crystal is itself among the listed phases, one from OQMD.", "No lower state came from starting with parallel or opposed spins."]}, "run_times": {"relaxation_and_ground_state": ["The learned potential PET-OMat, first guess at the structure, which DFT may not use (8 atoms): 11 s on 4 vCPUs (AMD EPYC).", "r²SCAN single point, 7 runs (8 atoms): from 11 s (280 k-points, light settings) to 26 s (576 k-points) on 4 vCPUs (AMD EPYC), summing to 2.2 min.", "r²SCAN single point, 4 runs (16 atoms, spin-polarised, light settings): from 22 s (140 k-points) to 37 s (144 k-points) on 16 vCPUs (AMD EPYC), summing to 1.9 min.", "r²SCAN relaxation (8 atoms, 270 k-points, 5 steps): 13 s on 16 vCPUs (AMD EPYC).", "r²SCAN single point with band energies (8 atoms, 320 k-points, bands at 281 k-points): 19 s on 16 vCPUs (AMD EPYC).", "Together these used 48 vCPU-minutes."]}}